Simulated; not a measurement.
{"formula": "MnPt8", "space_group": "Immm", "property": "Bader charges", "method": {"name": "r²SCAN, with Bader's analysis of the density", "program": "our DFT code", "known_error": "In our tests on over 100 crystals, our DFT code's and VASP's mean charges of an element differed by 0.01 e in the median, and by about 0.3 e at most, in perchlorates, where our DFT code's match a calculation with all the electrons."}, "notes": ["Sites are numbered by element in the order of the structure's list, and are given only where an element's atoms differ by 0.05 e or more.", "A Bader charge is not an oxidation state: in a salt it's usually smaller, and in an alloy it also counts how the atoms share the space.", "Our own script averages the atoms' charges, and gives any maximum of the density on a bond between two like atoms of a non-metal or metalloid to those atoms.", "Electrons between the atoms, as in an electride, count as an atom's unless the density has a maximum there.", "The values leave out spin–orbit coupling.", "The remaining notes are on the crystal's structure and ground state.", "r²SCAN can give a metal moments that are too large, or that the real one lacks, and can choose the wrong order."], "caution": "The crystal's structure or ground state is in some doubt; see the notes after the results.", "structure": {"cell": {"a": 2.773, "b": 8.355, "c": 11.779}, "sites": [["Mn", "2a", 0, 0, 0], ["Pt", "4g", 0, 0.3293, 0], ["Pt", "4i", 0, 0, 0.3327], ["Pt", "8l", 0, 0.3374, 0.3372]], "relaxed_in": "r²SCAN", "starting_structure": "a calculated one from the Alexandria database"}, "values": {"mean_charges_e": {"Mn": 1.07, "Pt": -0.13}, "charges_of_unlike_sites_e": {"Pt1": -0.09, "Pt2": -0.04, "Pt3": -0.2}, "mean_basin_volumes_Å3": {"Mn": 9.7, "Pt": 15.8}}, "ground_state": {"method": "r²SCAN", "program": "our DFT code", "energy_above_hull_meV_per_atom": 24, "magnetic_order": "antiferromagnetic"}, "notes_on_the_results": {"notes": ["The remaining notes are on the crystal's structure and ground state.", "The crystal's relaxation began in space group I4/mmm with 9 atoms in the primitive cell, and didn't keep that symmetry.", "Another structure of this formula, one built by analogy with a form of VPt₈, in space group I4/mmm, lies 23 meV per atom below the crystal."]}, "run_times": {"this_property": ["Our DFT code, r²SCAN single point with Bader charges (18 atoms, 324 k-points, spin-polarised): 1.8 min on 16 vCPUs (AMD EPYC)."]}}